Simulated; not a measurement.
{"formula": "PaHI6", "space_group": "C2/m", "property": "effective masses", "method": {"name": "r²SCAN+rVV10 without spin–orbit coupling or phonons, as the bare bands' conductivity masses, averaged over each edge's carriers at 300 K", "program": "The DFT code and BoltzTraP2 26.3.1"}, "notes": ["A carrier's mass is the harmonic mean over directions.", "The distance to the next band is the least at one k-point, among the states within 0.1 eV of the edge.", "A density-of-states mass gives the effective density of states at 300 K, and can lie under the conductivity mass where a band isn't parabolic.", "Values are capped at 50 mₑ. A heavier mass is only rough, and the interpolation's noise can make it far too light.", "In reality an actinide's 5f bands are much changed by spin–orbit coupling and by correlation, which are left out, so the figures for any edge that is made of them are only a rough guide.", "Coordinates of k are in the reciprocal axes of the conventional cell.", "The remaining notes are on the crystal's structure and ground state.", "Few compounds of Pa have been made, so a missing competing phase is likelier than usual.", "Where empty 5f levels set the gap, that in r²SCAN+rVV10 can be far narrower than a hybrid functional's, and we haven't tested it against measurement.", "With spin–orbit coupling a gap in r²SCAN+rVV10 is usually too narrow, so it needn't be nearer the real one than the gap without."], "caution": "Some of these results are doubtful; see the notes after them.", "values": {"electron_mass_mₑ": "over 50", "electron_masses_by_direction_mₑ": {"along c": "over 50", "along b": "over 50", "normal to the bc plane": "over 50"}, "electron_density_of_states_mass_mₑ": 23, "effective_density_of_conduction_states_at_300_K_per_cm3": 2.8e+21, "conduction_bottom_at": "zone-boundary point k = (0, 1, 0.5)", "distance_to_the_next_conduction_band_eV": 0.05, "hole_mass_mₑ": 1.2, "hole_masses_by_direction_mₑ": {"at 8° from [101]": 0.75, "along b": 0.87, "at 7° from [10−1]": 10}, "hole_density_of_states_mass_mₑ": 1.8, "effective_density_of_valence_states_at_300_K_per_cm3": 6e+19, "valence_top_at": "zone-boundary point k = (0, 1, 0)", "distance_to_the_next_valence_band_eV": 0.35}, "structure": {"cell": {"a": 7.428, "b": 12.627, "c": 7.402, "beta": 112.91}, "sites": [["Pa", "2a", 0, 0, 0], ["H", "2c", 0, 0, 0.5], ["I", "4i", 0.2306, 0, 0.7363], ["I", "8j", 0.2534, 0.1619, 0.2471]], "relaxed_in": "r²SCAN+rVV10", "starting_structure": "a calculated one from the Alexandria database"}, "ground_state": {"method": "r²SCAN+rVV10", "program": "dft", "energy_above_hull_meV_per_atom": 17, "magnetic_order": "none"}, "notes_on_the_results": {"notes": ["Electrons, whose edge lies at the zone-boundary point k = (0, 1, 0.5): 53 mₑ along c, 140 along b and 190 normal to the bc plane, with a harmonic mean of 95. Their density-of-states mass, with all bands and valleys, is 23.4 mₑ. At the edge's own wavevector, the next band lies 0.09 eV higher. Among the states within 0.1 eV of the edge, that vertical distance falls to about 0.05 eV."], "on_the_method": {"known_error": "We have no test on bands as narrow as its electrons', whose masses depend strongly on the functional, and whose real carriers often hop as small polarons."}}, "run_times": {"this_property": ["r²SCAN+rVV10 single point with band energies, 5 runs (8 atoms, 36 k-points): from 4 s (bands at 55 k-points) to 17 s (bands at 320 k-points) on 16 vCPUs, summing to 51 s.", "BoltzTraP2, band interpolation and Boltzmann transport (8 atoms, 8 bands, 529 irreducible k-points): 5 s on 4 vCPUs (AMD EPYC).", "Together these used 14 vCPU-minutes."]}}